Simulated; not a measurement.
{"formula": "Na3In2RhO6", "space_group": "C2/m", "property": "band gap", "method": {"name": "HSE06, without phonons or spin–orbit coupling, but for the values that name the coupling", "program": "dft", "known_error": "In our tests on 13 compounds of Ru, Rh or Os without moments, to which it gave under 2.3 eV, HSE06's gap was always wider than the measured one, by 0.35 eV on average."}, "notes": ["If this gap lies between the filled and the empty d levels of Rh, excitations within that shell can absorb light far below it.", "HSE06's band edges were sought on its k-mesh, at points where the ground state's bands lie at or near their edges, and where its own levels pointed to a narrower gap. So a place that symmetry doesn't fix is usually taken from those bands, and is only rough.", "Coordinates of k are in the reciprocal axes of the conventional cell."], "structure": {"cell": {"a": 5.533, "b": 9.577, "c": 5.661, "beta": 108.91}, "sites": [["Na", "2a", 0, 0, 0], ["Na", "4g", 0, 0.3387, 0], ["In", "4h", 0, 0.167, 0.5], ["Rh", "2d", 0, 0.5, 0.5], ["O", "4i", 0.2493, 0, 0.7086], ["O", "8j", 0.2298, 0.3402, 0.7113]], "relaxed_in": "r²SCAN", "starting_structure": "a calculated one from the Alexandria database"}, "values": {"band_gap_eV": 3.21, "gap_type": "indirect", "valence_top_at": "near k = (0.54, 0, −0.64)", "conduction_bottom_at": "Γ", "least_direct_gap_eV": 3.37, "least_direct_gap_at": "Γ", "band_gap_with_spin_orbit_eV": 3.2}, "ground_state": {"method": "r²SCAN", "program": "dft", "energy_above_hull_meV_per_atom": 9, "band_gap_eV": 1.97, "magnetic_order": "none"}, "notes_on_the_results": {"notes": ["The gap with spin–orbit coupling is HSE06's, less the 0.01 eV that the coupling takes from the gap in r²SCAN on this structure."]}, "run_times": {"this_property": ["HSE06 single point with band energies (12 atoms, 4×4×4 k-mesh, bands at 2 k-points): 16 s on 16 vCPUs (Intel Xeon).", "r²SCAN+SOC single point with band energies (12 atoms, 4×4×4 k-mesh, with a search for the band edges over many further k-points): 8 s on 16 vCPUs (Intel Xeon).", "Together these used 6.4 vCPU-minutes.", "Of these, the runs added for a study of the band edges with spin–orbit coupling (methods run: r²SCAN+SOC) used 2.1 vCPU-minutes.", "A calculation may also rest on runs that weren't added for it."]}}